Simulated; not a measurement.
{"formula": "Ta2Nb5Mo4", "space_group": "C2/m", "property": "optical response and colour of a metal", "method": {"name": "r²SCAN", "program": "dft", "known_error": "In our tests on 21 metals, its reflectance near 633 nm missed the measured one by 4 percentage points in the median, but by 19 to 28 in copper, TiN and AuAl₂, and in an earlier test by 38 in VN."}, "notes": ["The spectrum is that of independent particles, without local fields or spin–orbit coupling. The free electrons' damping isn't calculated, but taken as 0.1 eV. The transitions between bands are smeared by 0.1 eV, and their lifetimes, which would smooth peaks and dips, are left out.", "A reflectance is a flat surface's at normal incidence, and the colour is that of its mirror reflection in daylight. They and ε are means over polarisations. The film is free-standing and has that mean ε, and the sunlight is AM1.5G. The sphere is far smaller than the wavelength, and a value for a range is a mean over photon energy.", "The lowest plasmon is taken as the first energy at which ε₁ rises through zero with an ε₂ under 2, or under 5 if that zero is sharp. The strongest peak of energy loss can lie far higher. Over 8 eV ε₁ often grazes zero, so the plasmon can be many eV wide, and another zero could have counted. Its energy hasn't been tested against measurement."], "structure": {"cell": {"a": 16.514, "b": 3.232, "c": 7.291, "beta": 105.86}, "sites": [["Ta", "4i", 0.0876, 0, 0.4505], ["Nb", "2a", 0, 0, 0], ["Nb", "4i", 0.1773, 0, 0.9084], ["Nb", "4i", 0.268, 0, 0.3576], ["Mo", "4i", 0.364, 0, 0.8176], ["Mo", "4i", 0.4539, 0, 0.2727]], "relaxed_in": "r²SCAN", "starting_structure": "a calculated one from the Alexandria database"}, "values": {"unscreened_plasma_energy_of_free_electrons_eV": 6.63, "least_unscreened_plasma_energy_over_polarisations_eV": 5.77, "polarisation_of_plasmon_and_onset": "in the direction in which the crystal conducts best", "lowest_plasmon_eV": 10.85, "interband_onset_eV": null, "reflectance_percent": {"450 nm": 57, "550 nm": 58, "633 nm": 60, "650 nm": 60}, "permittivity_at_633_nm": {"ε1": -3.3, "ε2": 26}, "interband_ε2": {"0.5 eV": 77, "0.75 eV": 42, "1 eV": 31, "1.25 eV": 27, "1.5 eV": 27, "2 eV": 25, "3 eV": 20, "5 eV": 20}, "plasmonic_quality_−ε1/ε2_at_633_nm": 0.13, "colour_CIELAB": {"L*": 81, "a*": 1, "b*": 2, "C*": 2}, "sunlight_absorbed_by_an_opaque_piece_percent": 33, "daylight_through_a_10_nm_film_percent": 17, "width_of_hyperbolic_range_eV": 0.0, "absorption_of_a_small_sphere_in_water_um2_per_um3": {"400 to 700 nm": 11, "700 to 1350 nm": 4.2}, "mean_interband_ε2_from_800_to_2500_nm": 36}, "ground_state": {"method": "r²SCAN", "program": "dft", "energy_above_hull_meV_per_atom": 0, "magnetic_order": "none"}, "notes_on_the_results": {"notes": ["The free electrons' plasma energy is 6.63 eV (7.4 along b, 6.6 at 7° from c and 5.8 nearly perpendicular to the bc plane). The plasmon is given for light polarised in the direction in which the crystal conducts best. That polarisation's ε₁ first rises through zero at 3.57 eV, but with an ε₂ of 17 that is too damped to count as a plasmon. The lowest zero that is sharp, or has little loss, is the plasmon at 10.85 eV.", "Up to 8 eV, the mean ε₂ of the transitions between bands has a local peak of 21 at 4.8 eV. For light polarised in the direction in which the crystal conducts best, the ε₂ of the transitions between bands is already over 1 at 0.3 eV, the lowest energy that is looked at, so no onset is given. A clear window, in which it stays under 1 just above the plasmon, is looked for only where the plasmon lies under 5 eV.", "At 633 nm, depending on the polarisation, the reflectance runs from 58 to 62%, a contrast of 3 points by the unrounded values.", "The absorption of a small sphere of it in water has no strong, clear peak between 0.5 and 5 eV, but rises to 26 μm² per μm³ by 5 eV. The sphere's plasmon needs ε₁ near −3.5 and a small ε₂.", "From 3.39 eV to 3.56 eV, ε₁ is negative for one polarisation and positive for another, and that is the widest of several such stretches. But to count as hyperbolic it has to be larger in size than ε₂ in both, and no such range is 0.05 eV wide. Within that stretch it comes nearest at 3.49 eV, where ε is −0.61 + 17i along b and 0.65 + 17i at 27° from c."]}, "run_times": {"this_property": ["r²SCAN single point with independent-particle optics (11 atoms, 405 k-points, 187 bands, k·p interpolation between the k-points): 78 s on 16 vCPUs (AMD EPYC)."]}}